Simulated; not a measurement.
{"formula": "CaF2", "space_group": "Fm-3m", "property": "sound speeds, the Debye temperature, and rough estimates of the thermal conductivity", "method": {"name": "Christoffel's equation for sound, starting from the crystal as relaxed in optB86b-vdW", "program": "VASP 6.6.1", "run_in": "optB86b-vdW", "by_quantity": ["Debye temperature, longitudinal speed of sound, transverse speed of sound: optB86b-vdW, from the elastic constants"], "in_general": "The elastic constants, from strained cells in the ground state's own method, give the speeds and the Debye temperature. Cahill's model gives the conductivity of a glass, and Slack's formula a rough one for the crystal, with no scattering calculated and the anharmonicity guessed from Poisson's ratio. In our test on 51 measured crystals, with r²SCAN's elastic constants, Slack's was typically off by a factor of 2.6, either way. The ground state's own program gives the stresses. Our own scripts fit the elastic constants to them, and apply the published formulas."}, "values": {"longitudinal_sound_speed_of_a_polycrystal_in_km/s": 6.61, "shear_sound_speed_of_a_polycrystal_in_km/s": 3.59, "Debye_mean_of_the_sound_speeds_in_km/s": 3.98, "highest_sound_speed_in_any_direction_in_km/s": 7.16, "lowest_sound_speed_in_any_direction_in_km/s": 3.17, "acoustic_impedance_of_a_polycrystal_in_MRayl": 21.2, "Debye_temperature_from_the_elastic_constants_in_K": 497, "least_lattice_thermal_conductivity_at_300_K_by_Cahill's_model_in_W/(m_K)": 1.13, "lattice_thermal_conductivity_at_300_K_by_Slack's_formula_in_W/(m_K)": 13.0}, "structure": {"cell": {"a": 5.45}, "sites": [["Ca", "4a", 0, 0, 0], ["F", "8c", 0.25, 0.25, 0.25]], "relaxed_in": "optB86b-vdW", "starting_structure": "a measured one from the Crystallography Open Database"}, "notes_on_the_results": {"notes": ["Sound, from the elastic constants by VASP's optB86b-vdW: in a polycrystal 6.61 km/s lengthwise and 3.59 in shear, from a bulk modulus of 84.8 GPa, a shear modulus of 41.4 GPa and a density of 3.20 g/cm³. Its acoustic impedance is 21.2 MRayl.", "The three waves' speeds in km/s are 7.16, 3.17 and 3.17 along a. Over all directions they range from 3.17 to 7.16.", "Debye temperature: 497 K, from a mean speed of 3.98 km/s, which is over the single crystal's directions and weights the slowest waves most.", "Cahill's model gives 1.13 W/(m K) at 300 K for the conductivity that its lattice would have as a glass, which is roughly the least that it could have.", "Slack's formula gives 13 W/(m K) at 300 K, for 3 atoms in the primitive cell and a Grüneisen parameter of 1.71, which is only guessed from Poisson's ratio, 0.29. No scattering of phonons was calculated."]}, "run_times": {"this_calculation": ["The learned potential PET-OMat, finite-difference Hessian to precondition DFT's relaxation, 2 runs (3 atoms): 10 s each on 4 vCPUs (AMD EPYC).", "VASP, optB86b-vdW relaxation in a fixed cell for the elastic constants, 2 runs (3 atoms, 432 k-points, 2 steps): 27 to 46 s each on 16 vCPUs (AMD EPYC).", "Together these used 21 vCPU-minutes."]}}